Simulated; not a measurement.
{"formula": "Al2CO", "space_group": "Pna2_1", "property": "spontaneous polarisation and its reversal", "method": {"name": "r²SCAN, by the Berry phase along a path from a relaxed non-polar structure, at 0 K", "program": "The DFT code, with our own scripts for that structure, the path, the branch and the barrier", "known_error": "In our tests on 22 ferroelectric phases, the polarisation at 0 K was typically 28% from the one measured at finite temperature and usually too high, by half or more in all five with barriers under 5 meV per atom. At worst it was 6.6 times the measured one in SrBi₂Ta₂O₉ and 3.5 times in Sn₂P₂S₆, or 1.9 and 2.3 times other published values, which we took up only after seeing those misses. No measurement tests the barrier or the field."}, "notes": ["The polarisation is the change from the reference, a non-polar structure halfway to the reversed crystal, on the one branch that the Berry phase follows over 7 points of a path from there to the crystal, which are interpolated and not relaxed. It is the charge that this route carries, and one that moves other atoms, or turns whole molecules, can give another size or the opposite sign.", "The reference was relaxed with its symmetry held, and is given with its own axes, origin and order of sites.", "The ideal field comes from the path's steepest slope of the energy against the polarisation, with the whole crystal turning over at once. Real crystals switch at far lower fields, by moving the walls between domains, if they don't break down first.", "Of six far references that were found, DFT was given only the two that a learned potential, PET-OMat, chose after relaxing each itself. No value here is the potential's.", "References were sought only in the crystal's primitive cell. An antipolar order that needs a larger cell wasn't tried, and could lie far lower, even below the crystal.", "The remaining notes are on the crystal's structure and ground state.", "The gap in r²SCAN is typically 20 to 30% too narrow, by our tests."], "caution": "Some of these results are doubtful; see the notes after them.", "structure": {"cell": {"a": 5.603, "b": 6.259, "c": 5.073}, "sites": [["Al", "4a", 0.0771, 0.1336, 0], ["Al", "4a", 0.0805, 0.618, 0.0049], ["C", "4a", 0.1015, 0.6236, 0.3842], ["O", "4a", 0.0795, 0.1239, 0.3819]], "relaxed_in": "r²SCAN", "starting_structure": "a calculated one from the Alexandria database"}, "values": {"spontaneous_polarisation_μC_per_cm2": 129, "switching_barrier_upper_bound_meV_per_atom": 142, "polar_well_depth_upper_bound_meV_per_atom": -13.6, "ideal_switching_field_upper_bound_MV_per_cm": 75.5, "its_components_along_the_axes_μC_per_cm2": {"c": 129}, "quanta_between_branches_μC_per_cm2": {"c": 45.7}, "shifts_along_the_polarisation_Å": {"Al1": 0.6, "Al2": 0.62, "C": 0.01, "O": 0.0}, "reference_band_gap_eV": 3.73, "reference_energy_above_the_crystal_meV_per_atom": -13.6, "reference_structure": {"space_group": "Pnma", "cell": {"a": 6.194, "b": 3.778, "c": 7.755}, "sites": [["Al", "4c", 0.0791, 0.25, 0.1366], ["Al", "4c", 0.1091, 0.25, 0.5687], ["C", "4c", 0.4169, 0.25, 0.1458], ["O", "4c", 0.4035, 0.25, 0.5628]]}}, "ground_state": {"method": "r²SCAN", "program": "dft", "energy_above_hull_meV_per_atom": 82, "magnetic_order": "none"}, "notes_on_the_results": {"notes": ["The shifts of the crystal's sites run from the reference to the crystal, and are measured from the mean of the O atoms. The largest shift in any direction is 0.71 Å, of Al.", "Barrier to reversal: at most 142 meV per atom, which is the rise out of the reference, since that lies lower. The crystal needs only 129 meV per atom, or less, to fall into it, over a hump at 34% of the way. The points between the two are interpolated and not relaxed, and another route could be easier.", "The path has a gap at every point that was calculated.", "The search went on to far references, which take a large shear, or a shift of over 1.2 Å for some atom or 0.56 Å as a root mean square. Their paths' values are printed only for comparison, since a real crystal may well not switch by so long a route.", "A far one, in space group Pmma, lies 191 meV per atom above the crystal. Its unrelaxed path's barrier is 297 meV per atom, and it carries 129 μC/cm².", "A far one, in space group Pbcn, lies 367 meV per atom above the crystal. Its unrelaxed path's barrier is 559 meV per atom, and it carries 145 μC/cm².", "The reference lies below the crystal, so the crystal is at best metastable."]}, "run_times": {"this_property": ["r²SCAN relaxation, 6 runs (16 atoms): from 10 s (72 k-points, 2 steps) to 21 s (54 k-points, 12 steps) on 4 vCPUs, summing to 88 s.", "r²SCAN single point, 3 runs (16 atoms): from 14 s (200 k-points) to 15 s (240 k-points) on 4 vCPUs, summing to 44 s.", "r²SCAN single point with band energies, 3 runs (16 atoms): from 6 s (48 k-points, bands at 87 k-points) to 6 s (72 k-points, bands at 92 k-points) on 16 vCPUs (AMD EPYC), summing to 18 s.", "r²SCAN single point with band energies, 3 runs (16 atoms): from 8 s to 9 s (both of those: 72 k-points, bands at 4 k-points) on 4 vCPUs (AMD EPYC), summing to 26 s.", "r²SCAN single point with Berry-phase polarisation, 20 runs (16 atoms): from 12 s (140 k-points) to 20 s (288 k-points) on 4 vCPUs, summing to 5.1 min.", "r²SCAN single point with Berry-phase polarisation, 9 runs (16 atoms, 288 k-points): 9 to 12 s each on 16 vCPUs (AMD EPYC), summing to 90 s.", "The learned potential PET-OMat, screening of polarisation-switching paths (16 atoms, 6 paths): 42 s on 4 vCPUs (AMD EPYC).", "Together these used 63 vCPU-minutes."]}}